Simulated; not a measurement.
{"formula": "LaOS", "space_group": "Cmce", "property": "Seebeck coefficient against doping and temperature", "of": {"carriers": "electrons"}, "method": {"name": "Boltzmann equation at a constant relaxation time, on HSE06's bands with spin–orbit coupling, as our own script fitted them to its levels and r²SCAN's", "program": "The DFT code and BoltzTraP2 26.3.1"}, "notes": ["BoltzTraP2 interpolated the bands from 517 k-points that symmetry leaves distinct, and misses further points near the edges by about 1 meV.", "Each mass is that of one parabolic band with as many electrons and the same conductivity or Seebeck coefficient.", "While one sign of carrier conducts, the coefficient depends on how the relaxation time changes with energy, and not on its length. The second set of values has scattering in proportion to the density of states, which in doped crystals missed measurements by more, nearly always falling short, and sometimes had the wrong sign.", "Doping only moves the Fermi level in the static crystal's bands, which is crude at 10²¹ per cm³. Phonon drag and polarons are left out, and whether the crystal can be so doped or so heated isn't calculated.", "The remaining notes are on the crystal's structure and ground state.", "The gap in r²SCAN is typically 20 to 30% too narrow, by our tests."], "caution": "Some of these results are doubtful; see the notes after them.", "structure": {"cell": {"a": 13.271, "b": 5.95, "c": 5.945}, "sites": [["La", "8d", 0.1612, 0, 0], ["O", "8e", 0.25, 0.2442, 0.25], ["S", "8f", 0, 0.1247, 0.625]], "relaxed_in": "r²SCAN", "starting_structure": "a measured one from the Crystallography Open Database"}, "values": {"net_doping_per_cm3": [1e+18, 1e+19, 1e+20, 1e+21], "seebeck_coefficient_microvolt_per_K": {"300 K": [-678, -481, -287, -116], "600 K": [-755, -557, -359, -164], "900 K": [-785, -586, -388, -189]}, "seebeck_coefficient_with_scattering_by_density_of_states_microvolt_per_K": {"300 K": [-611, -414, -225, -95], "600 K": [-733, -535, -340, -169], "900 K": [-788, -589, -392, -203]}, "seebeck_coefficient_by_axis_microvolt_per_K": {"a": {"300 K": [-632, -434, -239, -66], "600 K": [-699, -501, -303, -108], "900 K": [-730, -532, -333, -134]}, "b": {"300 K": [-681, -483, -289, -117], "600 K": [-757, -558, -360, -165], "900 K": [-786, -587, -389, -189]}, "c": {"300 K": [-679, -481, -287, -116], "600 K": [-756, -558, -360, -165], "900 K": [-786, -587, -389, -189]}}, "conductivity_over_relaxation_time_1e18_per_ohm_m_s": {"300 K": [0.045, 0.45, 4.4, 42], "600 K": [0.041, 0.41, 4.0, 39], "900 K": [0.038, 0.38, 3.8, 36]}, "conductivity_over_relaxation_time_by_axis_1e18_per_ohm_m_s": {"a": {"300 K": [0.0034, 0.033, 0.32, 2.0], "600 K": [0.002, 0.02, 0.19, 1.4], "900 K": [0.0014, 0.014, 0.14, 1.1]}, "b": {"300 K": [0.064, 0.64, 6.3, 60], "600 K": [0.059, 0.59, 5.8, 56], "900 K": [0.055, 0.55, 5.5, 53]}, "c": {"300 K": [0.067, 0.67, 6.7, 63], "600 K": [0.061, 0.61, 6.1, 58], "900 K": [0.057, 0.57, 5.7, 55]}}, "fermi_level_above_the_conduction_band_bottom_eV": {"300 K": [-0.14, -0.08, -0.01, 0.08], "600 K": [-0.33, -0.21, -0.09, 0.05], "900 K": [-0.54, -0.36, -0.18, 0.02]}, "conductivity_mass_in_electron_masses": {"300 K": [0.63, 0.63, 0.63, 0.67], "600 K": [0.69, 0.69, 0.7, 0.73], "900 K": [0.75, 0.75, 0.75, 0.78]}, "seebeck_mass_in_electron_masses": {"300 K": [4.2, 4.2, 4.3, 4.3], "600 K": [3.8, 3.8, 3.8, 3.5], "900 K": [3.2, 3.2, 3.2, 2.9]}, "highest_power_factor_over_relaxation_time_1e10_W_per_m_K2_s": {"300 K": 59, "600 K": 110, "900 K": 130}, "doping_at_that_power_factor_per_cm3": {"300 K": 7e+20, "600 K": 9e+20, "900 K": 1e+21}, "seebeck_coefficient_at_that_power_factor_microvolt_per_K": {"300 K": -145, "600 K": -174, "900 K": -189}, "gap_of_these_bands_eV": 2.49}, "ground_state": {"method": "r²SCAN", "program": "dft", "energy_above_hull_meV_per_atom": 0, "magnetic_order": "none"}, "notes_on_the_results": {"notes": ["The bands are r²SCAN's, corrected by a fit to HSE06's own levels at 38 k-points. Near the edges the fit misses a point that is left out of it by about 4 meV, on average.", "The bands have a gap of 2.49 eV, against a gap of 1.83 eV in r²SCAN with spin–orbit coupling. HSE06 places f bands only roughly, so these results would be unreliable if the narrow f bands of La lay near a band edge, which this calculation doesn't tell.", "Within 0.3 eV of their bottom, the conduction bands have minima at a point near k = (0.99, 0.24, 0.27) (4 valleys) and at the zone-boundary point k = (0.5, 0.5, 0) (2 valleys, 0.14 eV higher). Here k is in the reciprocal axes of the conventional cell. Valleys with a barrier of under 15 meV between them count as one.", "The values without an axis are for grains of all orientations side by side. It can conduct under 5% as well along a as it does at best, so the coefficient there is of little use.", "The highest power factor is sought among the dopings of 10¹⁷ to 10²¹ per cm³ that give the coefficient the carriers' own sign, and leave the Fermi level within 0.5 eV of the gap. At 900 K it is still rising at one of those limits."], "on_the_method": {"known_error": "In our only tests with gaps over 1 eV in r²SCAN, on three oxides and TiCoSb, whose gaps reach 2.2 eV, it fell short of all 14 measured coefficients, typically by a third."}}, "run_times": {"this_property": ["r²SCAN+SOC single point with band energies, 9 runs (12 atoms, 36 k-points): from 10 s (bands at 8 k-points) to 60 s (bands at 130 k-points) on 16 vCPUs (AMD EPYC), summing to 4.4 min.", "Gaussian-process model of a hybrid's correction to the bands, 3 runs: 1 to 2 s each on 4 vCPUs (AMD EPYC), summing to 5 s.", "HSE06+SOC single point with band energies, 2 runs (12 atoms, 3×3×3 k-mesh, light settings): 2.0 min (bands at 12 k-points) and 2.5 min (bands at 18 k-points) on 16 vCPUs (AMD EPYC).", "BoltzTraP2, band interpolation and Boltzmann transport (12 atoms, 4 bands, 517 irreducible k-points): 5 s on 4 vCPUs (AMD EPYC).", "BoltzTraP2, band interpolation and search for valleys (12 atoms, 4 bands, 517 irreducible k-points): 4 s on 4 vCPUs (AMD EPYC).", "Together these used 2.4 vCPU-hours."]}}